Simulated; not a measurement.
{"formula": "Sr2YSbO6", "space_group": "R-3", "property": "Mössbauer parameters", "of": {"nucleus": "121Sb"}, "method": {"name": "r²SCAN", "program": "dft", "known_error": "In our tests its isomer shifts missed 16 measured ones by 0.5 mm/s on average, and its quadrupole couplings missed 83 measured ones of various elements, three of them Sb's, by 10% in the median."}, "notes": ["The parameters are for atoms at rest. Velocities are for the γ ray of 37.13 keV. The coupling is eQVzz, for the ground level's tabulated quadrupole moment Q of −543 mb (Stone, IAEA, INDC(NDS)-0833, 2021).", "The isomer shift is against InSb, from the density at the nucleus by a straight line that is fitted to the measured shifts of 16 sites. In our tests that line put InSb itself at +0.47 mm/s, and not at zero. How well it ranks similar crystals hasn't been tested.", "Spin–orbit coupling is left out, which can move the gradients at and beside Sb. In our tests it moved some heavy elements' by next to nothing, and Bi's in Bi₂Se₃ by over half.", "The remaining notes are on the crystal's structure and ground state.", "The gap in r²SCAN is typically 20 to 30% too narrow, by our tests."], "caution": "The crystal's structure or ground state is in some doubt; see the notes after the results.", "values": {"sites": {"Sb": {"isomer_shift_mm_per_s": 8.49, "quadrupole_coupling_mm_per_s": -0.16, "Vzz_1e21_V_per_m2": 0.36, "asymmetry": 0, "Vzz_axis": "along c"}}}, "structure": {"cell": {"a": 5.874, "c": 14.157}, "sites": [["Sr", "6c", 0, 0, 0.254], ["Y", "3a", 0, 0, 0], ["Sb", "3b", 0, 0, 0.5], ["O", "18f", 0.0233, 0.4427, 0.2471]], "relaxed_in": "r²SCAN", "starting_structure": "a calculated one from the Alexandria database"}, "ground_state": {"method": "r²SCAN", "program": "dft", "energy_above_hull_meV_per_atom": 7, "magnetic_order": "none"}, "notes_on_the_results": {"notes": ["By Löwdin's projections, Sb's valence shell holds 0.93 s and 1.79 p electrons, of which the p orbital along the axis of Vzz holds 0.60 electrons, and the two across it 0.59 each on average. These counts move charge from anions to cations, so they compare only between sites with like neighbours, and to about 0.03 electron. In our tests an imbalance of under 0.2 electron followed the gradient poorly. In a few test crystals an s electron was worth about −19 mm/s of shift, and a p electron +1.", "The remaining notes are on the crystal's structure and ground state.", "The crystal lies 7 meV per atom above another structure of this formula, one from the Materials Project in space group P2_1/c."]}, "run_times": {"this_property": ["r²SCAN single point with electric field gradients (10 atoms, 7×7×7 k-mesh): 9 s on 4 vCPUs (AMD EPYC).", "r²SCAN single point (10 atoms, 7×7×7 k-mesh): 11 s on 4 vCPUs (AMD EPYC).", "Together these used 80 vCPU-seconds."]}}